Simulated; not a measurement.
{"material": "amorphous ZrO₂", "defect": "Zn in place of Zr", "method": "These results are calculated by density functional theory, in the hybrid HSE06 unless a key names another functional. The film is modelled by 6 periodic cells, with no surface, which were chosen from 12 for a low energy and a wide gap. First the learned potential PET-MAD-S 1.6 quenched them from the melt at about 70 K/ps, with springs to keep hot anions from pairing. r²SCAN then aged each by keeping whichever of over 100 local disturbances lowered it, and r²SCAN+rVV10 relaxed it to zero stress. Plain r²SCAN then relaxed its atoms once more. Each site is a random Zr atom of a cell. The film only relaxes about the defect, and isn't melted or annealed with it, so an impurity that was there during growth may be bonded otherwise. Our plane-wave PAW DFT code relaxed each charge at fixed volume and spin, first in r²SCAN (500 eV) from distorted starts and from the neighbouring charges' structures, and then in HSE06 (450 eV) from the best of those, at Γ. Spin–orbit coupling and zero-point motion are left out. Charged cells have Kumagai and Oba's correction, and vertical levels that of Gake et al., both in our own code, with the film's dielectric constants from perturbation theory in r²SCAN, at Γ in one to three of its cells.", "known_error": "In our tests, mostly on vacancies, H and main-group guests in oxides and nitrides, a site's thermodynamic level in HSE06 moved by 0.05 eV in VASP at the same structures (root mean square), by 0.2 in a cell four times as large, and by 0.2 with 60% more starts, which moved a mean of six sites by 0.1. Most hardly moved, and a few by 1 eV or more. Those starts moved HSE06's vertical levels by 0.4 eV, and formation energies in both HSE06 and r²SCAN by 0.2, apart from two sites in Si₃N₄. Where we compared them, HSE06's gaps of such cells lay from about 1.5 eV under measured ones (SiO₂ and AlN) to about 1 over (Nb₂O₅), so whether a level near an edge is in a real film's gap isn't settled.", "check_against_measurements": "In HSE06, eleven vertical levels in amorphous oxides were 0.9 eV from measured absorption, photoemission and detrapping energies (root mean square), which misses our bar of 0.6, though an absorption also has the attraction that these leave out. The error in a change was 1.2 eV, against 2.1 for predicting none. HSE06's thermodynamic levels in two silicate glasses failed against redox potentials in melts: under 80% of pairs were in order, and changes were worse than predicting none. A melt compensates each charge and these cells don't, and the errors follow the defect's charge, by about 1 eV for each unit.", "definitions": "A level is the Fermi level at which two relaxed charges are equal in energy, whatever barrier lies between them. A vertical level keeps the atoms of its first charge, and has no attraction between electron and hole. Each method's edges are its own highest filled and lowest empty levels of the same cell with nothing added. They can be tail states, and they and the film's own traps can lie on the miscoordinated atoms that a fast quench leaves. U is the level at which a charge gains an electron less that at which it loses one. It is given only at sites where every carrier is on or beside the defect, and the spin on the Zn changes in both steps with no bond between anions made or broken, so its mean needn't be the difference of the mean levels. A carrier counts as spread if under about half of it lies in a sphere of 15 atoms' volume. So small a cell can't hold a shallow, hydrogen-like state. A state with no unpaired electron is spin-restricted. Each method has its own state of each charge, which is the lowest that it found, except that one with a spread carrier has to be 0.7 eV lower to count, and one with a carrier trapped elsewhere 0.5 eV. Charges that weren't tried can be lower, as the film itself can trap further carriers. A bond is any contact within 0.45 Å of the covalent radii's sum that no third atom bridges at over 80°. Formation energies have the Fermi level at the method's own valence edge, and exchange atoms with hcp Zn and ω-Zr. They leave out what the glass itself gained, where undoing the defect shows a gain. If the Zn held all the change, its formal valence would be the charge plus 4. An atom's spin or share is that in its Voronoi cell.", "charges_tried": ["0", "−1", "−2"], "site": "3 of 6", "place_angstrom": [2.62, 10.86, 4.73], "bonds_of_the_Zr_that_was_there_in_r2scan": "O at 1.88, O at 2.11, O at 2.14, O at 2.19, O at 2.24, O at 2.29, O at 2.49 Å", "the_host_cells_atoms_by_number_of_bonds_in_r2scan": {"O": {"2": 2, "3": 44, "4": 26}, "Zr": {"5": 1, "6": 14, "7": 17, "8": 4}}, "structure_before_relaxing_made_from_the_r2scan_host": {"lattice_angstrom": [[10.934, -0.122, 0.162], [-0.114, 11.28, 0.072], [0.161, 0.07, 10.862]], "positions_angstrom": {"O1": [3.13, 9.31, 3.2], "O2": [2.6, 5.38, 9.8], "O3": [5.47, 4.79, 5.38], "O4": [10.8, 6.61, 10.31], "O5": [4.55, 7.03, 3.26], "O6": [2.62, 10.76, 8.12], "O7": [4.6, 0.75, 9.43], "O8": [3.43, 4.46, 2.07], "O9": [6.38, 7.21, 7.99], "O10": [10.29, 1.44, 11.53], "O11": [7.09, 6.42, 3.68], "O12": [6.81, 1.28, 4.74], "O13": [9.45, -0.11, 6.65], "O14": [0.7, 9.49, 3.93], "O15": [7.52, 9.7, 7.96], "O16": [8.4, 7.69, 9.93], "O17": [2.09, 2.19, 8.44], "O18": [2.09, 0.56, 2.9], "O19": [9.95, 2.79, 7.47], "O20": [8.09, 10.7, 4.19], "O21": [4.83, 9.09, 8.9], "O22": [7.8, 10.85, 10.19], "O23": [1.36, 7.56, 6.01], "O24": [4.35, 2.72, 0.36], "O25": [3.5, 4.63, 7.32], "O26": [9.49, 7.07, 3.08], "O27": [10.01, 9.75, 10.71], "O28": [7.24, 2.45, 10.12], "O29": [2.85, 8.97, 0.73], "O30": [9.56, 6.37, 6.43], "O31": [8.59, 5.69, 1.14], "O32": [11.3, 3.45, 9.98], "O33": [6.01, 9.33, 2.89], "O34": [0.92, 5.54, 1.14], "O35": [10.4, 11.09, 2.65], "O36": [4.42, 11.37, 4.52], "O37": [10.81, 5.21, 4.39], "O38": [1.76, 3.09, 3.58], "O39": [4.76, 0.81, 1.92], "O40": [8.69, 3.93, 5.16], "O41": [4.44, 7.04, 6.27], "O42": [0.84, 10.7, 6.16], "O43": [-0.87, 3.77, 2.12], "O44": [10.79, 1.36, 4.8], "O45": [3.03, 5.32, 4.55], "O46": [4.48, 3.01, 3.83], "O47": [6.97, 3.86, 3.37], "O48": [7.43, 1.69, 7.17], "O49": [7.08, 4.29, 7.31], "O50": [3.61, 6.7, 0.73], "O51": [1.58, 7.08, 3.39], "O52": [0.49, 8.33, 1.2], "O53": [8.52, -2.15, 1.88], "O54": [2.6, 1.38, 5.91], "O55": [9.32, 8.7, 5.12], "O56": [7.27, 0.68, 1.59], "O57": [3.28, 9.25, 5.98], "O58": [-0.09, 0.63, 8.6], "O59": [2.0, -0.06, 10.96], "O60": [5.85, 5.12, 1.22], "O61": [8.75, 4.98, 9.45], "O62": [4.89, 2.57, 6.55], "O63": [2.16, 8.43, 9.18], "O64": [5.61, 5.13, 9.49], "O65": [1.75, 2.48, 11.95], "O66": [5.15, 10.12, 0.27], "O67": [11.18, 5.35, 8.0], "O68": [6.61, 9.12, 5.47], "O69": [5.36, 10.92, 7.0], "O70": [6.27, 7.72, 11.27], "O71": [10.48, 8.63, 8.12], "O72": [1.26, 3.57, 6.27], "Zr73": [6.75, 3.14, 5.47], "Zr74": [9.7, 6.71, 8.46], "Zr75": [10.09, 10.6, 4.74], "Zr76": [8.11, 3.04, 8.47], "Zr77": [9.52, 7.8, 0.93], "Zr78": [0.22, 1.96, 2.57], "Zr79": [1.01, 1.56, 10.16], "Zr80": [1.61, 5.07, 3.0], "Zr81": [6.15, 0.06, 3.25], "Zr82": [8.96, -0.27, 1.03], "Zr83": [0.53, 1.47, 6.7], "Zr84": [10.26, 4.59, 0.39], "Zr85": [1.49, 9.95, 1.99], "Zr86": [1.77, 4.26, 8.33], "Zr87": [3.31, 3.48, 5.48], "Zr88": [4.24, 4.82, 10.97], "Zr89": [5.41, 5.53, 7.36], "Zr90": [6.99, 5.89, -0.26], "Zr91": [7.69, 8.39, 3.82], "Zr92": [8.64, 5.02, 3.35], "Zr93": [4.13, 0.97, 7.46], "Zr94": [3.44, 10.21, 9.93], "Zr95": [5.26, 5.06, 3.3], "Zr96": [5.36, 8.72, 6.94], "Zr97": [4.59, 8.38, 1.72], "Zr98": [3.38, 2.28, 2.22], "Zr99": [1.96, 7.23, 10.82], "Zr100": [10.34, 4.45, 6.24], "Zr101": [7.32, 11.15, 6.26], "Zr102": [10.79, 7.36, 4.73], "Zr103": [9.37, 10.25, 8.75], "Zr104": [3.12, 7.51, 4.69], "Zr105": [1.57, 9.12, 7.35], "Zr106": [6.62, 9.15, 9.83], "Zr107": [5.93, 1.19, 10.98], "Zn108": [2.62, 10.86, 4.73]}}, "gap_in_hse06_ev": 5.15, "gap_in_r2scan_ev": 3.99, "levels": [{"charges": "0/−1", "above_valence_edge_in_hse06_ev": 2.47, "below_conduction_edge_in_hse06_ev": 2.68, "above_valence_edge_in_r2scan_ev": 1.52, "notes_on_hse06": ["Here the spin changes on the atoms beside the Zn, and hardly on the Zn itself."]}, {"charges": "−1/−2", "above_valence_edge_in_hse06_ev": 1.95, "below_conduction_edge_in_hse06_ev": 3.19, "above_valence_edge_in_r2scan_ev": 1.21, "notes_on_hse06": ["Here the spin changes on the atoms beside the Zn, and hardly on the Zn itself."]}, {"charges": "0/−2", "above_valence_edge_in_hse06_ev": 2.21, "below_conduction_edge_in_hse06_ev": 2.94, "above_valence_edge_in_r2scan_ev": 1.37}], "vertical_levels": [{"from_charge": "−1", "to_charge": "0", "above_valence_edge_in_hse06_ev": -0.01, "below_conduction_edge_in_hse06_ev": 5.15, "notes_on_hse06": ["Here it lies within the valence band."]}, {"from_charge": "−1", "to_charge": "−2", "above_valence_edge_in_hse06_ev": 3.55, "below_conduction_edge_in_hse06_ev": 1.6}, {"from_charge": "−2", "to_charge": "−1", "above_valence_edge_in_hse06_ev": 0.57, "below_conduction_edge_in_hse06_ev": 4.58}], "states_in_hse06": [{"charge": "0", "unpaired_electrons": 0, "carriers": "on or beside the defect", "lowest_of_the_charges_tried_at_fermi_levels": "below 2.21 eV", "formation_energy_in_r2scan_ev": 7.93, "bonds_of_the_added_Zn": "O at 1.94, O at 1.97, O at 2.01, O at 2.08 Å", "new_bonds_between_anions": ["O1–O36 at 1.44 Å"], "unpaired_electrons_tried_in_either_method": [0, 2], "starts": {"HSE06": 2, "r²SCAN": 14}, "largest_force_ev_per_angstrom": 0.01, "relaxed_positions_of_atoms_that_moved_over_0.15_angstrom": {"O1": [3.39, 9.41, 3.34], "O12": [6.42, 1.14, 4.73], "O28": [7.21, 2.33, 10.01], "O29": [2.86, 8.99, 0.89], "O33": [6.1, 9.23, 2.83], "O36": [4.06, 10.45, 4.08], "O41": [4.65, 6.98, 6.17], "O48": [7.49, 1.72, 7.0], "O57": [3.36, 9.06, 6.23], "Zr81": [6.12, -0.07, 3.18], "Zn108": [2.43, 11.26, 4.83]}}, {"charge": "−1", "unpaired_electrons": 1, "carriers": "on or beside the defect", "formation_energy_in_r2scan_ev": 9.46, "correction_included_in_hse06_ev": 0.21, "bonds_of_the_added_Zn": "O at 1.93, O at 2.02, O at 2.05, O at 2.12 Å", "atoms_with_most_spin": [{"atom": "O36", "spin": 0.86, "from_the_added_atom_angstrom": 1.9, "bonds": "Zn at 1.93, Zr at 2.10 Å"}], "unpaired_electrons_tried_in_either_method": [1], "starts": {"HSE06": 3, "r²SCAN": 10}, "largest_force_ev_per_angstrom": 0.024, "relaxed_positions_of_atoms_that_moved_over_0.15_angstrom": {"O12": [6.57, 1.22, 4.74], "O14": [0.56, 9.38, 3.81], "O36": [4.39, 10.99, 4.43], "O57": [3.31, 9.17, 6.11], "Zr85": [1.58, 9.95, 2.11], "Zn108": [2.51, 11.14, 4.83]}}, {"charge": "−2", "unpaired_electrons": 0, "lowest_of_the_charges_tried_at_fermi_levels": "above 2.21 eV", "formation_energy_in_r2scan_ev": 10.67, "correction_included_in_hse06_ev": 0.56, "bonds_of_the_added_Zn": "O at 1.86, O at 2.06, O at 2.07, O at 2.14 Å", "unpaired_electrons_tried_in_either_method": [0], "starts": {"HSE06": 2, "r²SCAN": 8}, "largest_force_ev_per_angstrom": 0.025, "relaxed_positions_of_atoms_that_moved_over_0.15_angstrom": {"O1": [3.15, 9.15, 3.15], "O14": [0.54, 9.38, 3.77], "O35": [10.27, 11.19, 2.71], "O57": [3.35, 9.16, 6.09], "Zr81": [6.0, 0.02, 3.31], "Zr85": [1.6, 9.94, 2.09], "Zn108": [2.55, 11.15, 4.79]}}]}